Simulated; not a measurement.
{"series": "The ions of GeH₄₋ₙEtₙ, in the gas", "what_changes": "the number of H ligands that Et replaces, n", "about": "These values are gathered from the members' own records, and the series may have further members that aren't given here. A pair of members is compared in the methods that have both. The methods disagree on it if two put it in opposite orders, each by more than any stated margin, and it's otherwise too close to tell if one is within that margin. Signs are counted likewise. A percentage is null where the mean size is within the margin. Agreement between methods doesn't show that they're right.", "quantities": [{"quantity": "the vertical ionisation energy, in eV", "methods_and_checks": ["Single points in PySCF, in a triple-zeta basis with diffuse functions (quadruple zeta for CCSD(T)), on ωB97X-D3(BJ) structures, with a shared spin–orbit shift and, unless the value is vertical, zero-point energy. A member may never have been made. The check that follows covers only the members that are marked as within it. On 58 measured vertical ionisation energies of main-group molecules (all closed-shell, and mostly halides, hydrides and organics), ωB97M-V is off by a mean of 0.14 eV (1.3%), which passes the limit of 3% that was set beforehand, as do its trends."], "members": [{"member": "GeH4", "note": "It's within the check.", "ωB97M-V": 12.23, "PBE0-D3(BJ)": 12.1, "r²SCAN-D4": 12.01, "B2GP-PLYP-D3(BJ)": 12.3, "CCSD(T)": 12.39}, {"member": "GeH3Et", "ωB97M-V": 10.51, "PBE0-D3(BJ)": 10.36, "r²SCAN-D4": 10.25, "B2GP-PLYP-D3(BJ)": 10.52, "CCSD(T)": 10.64}, {"member": "GeH2Et2", "ωB97M-V": 9.9, "PBE0-D3(BJ)": 9.66, "r²SCAN-D4": 9.49, "B2GP-PLYP-D3(BJ)": 9.88, "CCSD(T)": 10.04}, {"member": "GeHEt3", "ωB97M-V": 9.55, "PBE0-D3(BJ)": 9.27, "r²SCAN-D4": 9.08, "B2GP-PLYP-D3(BJ)": 9.5, "CCSD(T)": 9.67}, {"member": "GeEt4", "ωB97M-V": 9.3, "PBE0-D3(BJ)": 8.96, "r²SCAN-D4": 8.71, "B2GP-PLYP-D3(BJ)": 9.21}], "agreement": {"margin": 0.05, "all methods": {"on_each_member's_sign": {"agree": 5, "disagree": 0}, "on_each_pair's_order": {"agree": 10, "disagree": 0}}, "PBE0-D3(BJ) against ωB97M-V": {"on_each_member's_sign": {"agree": 5, "disagree": 0}, "on_each_pair's_order": {"agree": 10, "disagree": 0}, "mean_difference": -0.228, "mean_absolute_difference_as_percent_of_the_mean_size": 2.2, "mean_absolute_difference_in_changes_between_members_as_percent_of_their_mean_size": 8.1}, "r²SCAN-D4 against ωB97M-V": {"on_each_member's_sign": {"agree": 5, "disagree": 0}, "on_each_pair's_order": {"agree": 10, "disagree": 0}, "mean_difference": -0.39, "mean_absolute_difference_as_percent_of_the_mean_size": 3.8, "mean_absolute_difference_in_changes_between_members_as_percent_of_their_mean_size": 13.9}, "B2GP-PLYP-D3(BJ) against ωB97M-V": {"on_each_member's_sign": {"agree": 5, "disagree": 0}, "on_each_pair's_order": {"agree": 10, "disagree": 0}, "mean_difference": -0.016, "mean_absolute_difference_as_percent_of_the_mean_size": 0.5, "mean_absolute_difference_in_changes_between_members_as_percent_of_their_mean_size": 5.6}, "CCSD(T) against ωB97M-V": {"on_each_member's_sign": {"agree": 4, "disagree": 0}, "on_each_pair's_order": {"agree": 6, "disagree": 0}, "mean_difference": 0.137, "mean_absolute_difference_as_percent_of_the_mean_size": 1.3, "mean_absolute_difference_in_changes_between_members_as_percent_of_their_mean_size": 1.5}}}, {"quantity": "the adiabatic ionisation energy, in eV", "methods_and_checks": ["Single points in PySCF, in a triple-zeta basis with diffuse functions (quadruple zeta for CCSD(T)), on ωB97X-D3(BJ) structures, with a shared spin–orbit shift and, unless the value is vertical, zero-point energy. A member may never have been made. Each ion has the lowest form that any start reached. Other isomers weren't searched for, and may lie lower. The check that follows covers only the members that are marked as within it. On 34 measured adiabatic ionisation energies of main-group molecules (mostly small hydrides, halides and alkyls, and none of Ga, In, Sn or Zn), ωB97M-V is off by a mean of 0.16 eV (1.6%), which passes the limit of 3% that was set beforehand, as do its trends."], "members": [{"member": "GeH4", "note": "GeH4⁺ has 1 new H–H contact at a bonding distance (0.78 Å). So this value isn't comparable with an intact ion's.", "ωB97M-V": 10.2, "PBE0-D3(BJ)": 10.22, "r²SCAN-D4": 10.25, "B2GP-PLYP-D3(BJ)": 10.23, "CCSD(T)": 10.39}, {"member": "GeH3Et", "ωB97M-V": 9.38, "PBE0-D3(BJ)": 9.28, "r²SCAN-D4": 9.2, "B2GP-PLYP-D3(BJ)": 9.38, "CCSD(T)": 9.54}, {"member": "GeH2Et2", "ωB97M-V": 8.95, "PBE0-D3(BJ)": 8.82, "r²SCAN-D4": 8.72, "B2GP-PLYP-D3(BJ)": 8.95, "CCSD(T)": 9.11}, {"member": "GeHEt3", "ωB97M-V": 8.6, "PBE0-D3(BJ)": 8.45, "r²SCAN-D4": 8.35, "B2GP-PLYP-D3(BJ)": 8.59, "CCSD(T)": 8.75}, {"member": "GeEt4", "ωB97M-V": 8.33, "PBE0-D3(BJ)": 8.16, "r²SCAN-D4": 8.05, "B2GP-PLYP-D3(BJ)": 8.31}], "agreement": {"margin": 0.05, "all methods": {"on_each_member's_sign": {"agree": 5, "disagree": 0}, "on_each_pair's_order": {"agree": 10, "disagree": 0}}, "PBE0-D3(BJ) against ωB97M-V": {"on_each_member's_sign": {"agree": 5, "disagree": 0}, "on_each_pair's_order": {"agree": 10, "disagree": 0}, "mean_difference": -0.106, "mean_absolute_difference_as_percent_of_the_mean_size": 1.3, "mean_absolute_difference_in_changes_between_members_as_percent_of_their_mean_size": 9.5}, "r²SCAN-D4 against ωB97M-V": {"on_each_member's_sign": {"agree": 5, "disagree": 0}, "on_each_pair's_order": {"agree": 10, "disagree": 0}, "mean_difference": -0.178, "mean_absolute_difference_as_percent_of_the_mean_size": 2.2, "mean_absolute_difference_in_changes_between_members_as_percent_of_their_mean_size": 16.2}, "B2GP-PLYP-D3(BJ) against ωB97M-V": {"on_each_member's_sign": {"agree": 5, "disagree": 0}, "on_each_pair's_order": {"agree": 10, "disagree": 0}, "mean_difference": 0.0, "mean_absolute_difference_as_percent_of_the_mean_size": 0.1, "mean_absolute_difference_in_changes_between_members_as_percent_of_their_mean_size": 2.4}, "CCSD(T) against ωB97M-V": {"on_each_member's_sign": {"agree": 4, "disagree": 0}, "on_each_pair's_order": {"agree": 6, "disagree": 0}, "mean_difference": 0.165, "mean_absolute_difference_as_percent_of_the_mean_size": 1.8, "mean_absolute_difference_in_changes_between_members_as_percent_of_their_mean_size": 2.3}}}, {"quantity": "the peak of the total cross section for ionisation by electrons, in Å²", "methods_and_checks": ["The binary-encounter-Bethe (BEB) model, on PySCF's Hartree–Fock orbitals with its threshold moved to DFT's ionisation energy, or on G₀W₀'s levels from ωB97X-D3(BJ). Both have core potentials beyond Ne. On 13 measured peak cross sections of main-group molecules (etchants, CO2 and halides of Si, Ga, Ge and Sn), BEB on Hartree–Fock's levels is off by a mean of 1.54 Å² (20.6%), and it misses the limits that were set beforehand (20% in values, 50% in their differences, and 85% of those with the right sign). On those 13, BEB on G₀W₀'s levels is off by 22.7%, and misses the limits too. On 7 more (alcohols, oxides of nitrogen and C2H2), which are too few to judge, the two are off by 12.5% and 20.6%, or 16.1% and 19.5% with a rough value for SiMe4."], "members": [{"member": "GeH4", "BEB on Hartree–Fock's levels": 5.42, "BEB on G₀W₀'s levels": 5.3}, {"member": "GeH3Et", "BEB on Hartree–Fock's levels": 10.1, "BEB on G₀W₀'s levels": 10.9}, {"member": "GeH2Et2", "BEB on Hartree–Fock's levels": 15.2, "BEB on G₀W₀'s levels": 16.7}, {"member": "GeHEt3", "BEB on Hartree–Fock's levels": 20.7, "BEB on G₀W₀'s levels": 22.6}, {"member": "GeEt4", "BEB on Hartree–Fock's levels": 26.3, "BEB on G₀W₀'s levels": 28.7}], "agreement": {"BEB on G₀W₀'s levels against BEB on Hartree–Fock's levels": {"on_each_member's_sign": {"agree": 5, "disagree": 0}, "on_each_pair's_order": {"agree": 10, "disagree": 0}, "mean_difference": 1.3, "mean_absolute_difference_as_percent_of_the_mean_size": 8.6, "mean_absolute_difference_in_changes_between_members_as_percent_of_their_mean_size": 11.7}}}, {"quantity": "the mean static electronic polarisability, in Å³", "methods_and_checks": ["ωB97M-V without its VV10 term, in PySCF, with all electrons in x2c-TZVPPall and diffuse functions. The polarisability is the electronic part alone, from the dipole in small static fields. The check that follows covers only the members that are marked as within it. On 16 measured polarisabilities (of hydrides, halides, three metallocenes and OsO4), ωB97M-V is off by a mean of 0.31 Å³ (3.6%), which passes the limit of 6% that was set beforehand, as do its trends."], "members": [{"member": "GeH4", "ωB97M-V": 5.17}, {"member": "GeH3Et", "ωB97M-V": 8.84}, {"member": "GeH2Et2", "ωB97M-V": 12.4}, {"member": "GeHEt3", "ωB97M-V": 16.0}, {"member": "GeEt4", "ωB97M-V": 19.4}]}]}